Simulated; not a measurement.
{"formula": "LaScSb2", "space_group": "R-3m", "property": "relaxed structure and formation energy", "method": {"name": "r²SCAN+rVV10", "program": "dft"}, "notes": ["A learned potential took the relaxation's first steps, and DFT finished it. No distortion of lower symmetry was looked for, except any that an order of spins or orbitals brings, so the crystal may be unstable against one.", "The values with spin–orbit coupling rest on a further run, with no atom moved. All the others leave it out.", "The hull is built from a list of measured and predicted phases of these elements, in the same method. Most of those were relaxed by a learned potential and then loosely by DFT, which in a few left the potential's cell as it was.", "In our tests the cohesive energies of 22 transition metals missed by 0.4 eV per atom on average, and a compound carries its elements' errors in proportion.", "The states at the Fermi level are averaged over about 0.1 eV.", "The formation energy is relative to double hcp La, hcp Sc (ferromagnetic in r²SCAN+rVV10, unlike the real metal; the moments lower that metal by about 40 meV per Sc atom) and rhombohedral Sb.", "Our list of phases has no other structure of this formula, so none was compared."], "values": {"formation_energy_eV_per_atom": -1.295, "energy_above_hull_meV_per_atom": 30, "cohesive_energy_eV_per_atom": 4.8, "band_gap_eV": 0.0, "states_at_fermi_level_per_eV_per_atom": 0.13, "unenhanced_sommerfeld_coefficient_mJ_per_K2_per_mol_of_atoms": 0.31, "density_g_per_cm3": 5.96, "volume_Å3_per_atom": 29.75, "magnetic_order": "none", "formation_energy_with_spin_orbit_eV_per_atom": -1.299, "band_gap_with_spin_orbit_eV": 0.0, "states_at_fermi_level_with_spin_orbit_per_eV_per_atom": 0.14, "dimensions_of_bonding": 3, "is_polar": false, "nearest_neighbours_Å": {"Sc–Sb": 2.99, "La–Sb": 3.22}, "neighbours": {"La": "6 Sb at 3.22 Å [octahedron, angles 86 to 94°]", "Sc": "6 Sb at 2.99 Å [octahedron, angles 85 to 95°]", "Sb": "3 Sc at 2.99 Å and 3 La at 3.22 Å"}, "lowest_mixture_of_other_formulas": [{"formula": "LaSb", "space_group": "Fm-3m", "share_of_atoms": 0.5, "formation_energy_eV_per_atom": -1.52, "structure_is_from": "the Materials Project"}, {"formula": "ScSb", "space_group": "Fm-3m", "share_of_atoms": 0.5, "formation_energy_eV_per_atom": -1.13, "structure_is_from": "the Materials Project"}], "energy_above_that_mixture_meV_per_atom": 30}, "structure": {"cell": {"a": 4.396, "c": 21.336}, "sites": [["La", "3a", 0, 0, 0], ["Sc", "3b", 0, 0, 0.5], ["Sb", "6c", 0, 0, 0.2405]], "relaxed_in": "r²SCAN+rVV10", "before_relaxation": {"source": "a calculated one from the Alexandria database", "space_group": "R-3m", "cell": {"a": 4.414, "c": 21.361}, "sites": [["La", "3a", 0, 0, 0], ["Sc", "3b", 0, 0, 0.5], ["Sb", "6c", 0, 0, 0.2405]]}}, "notes_on_the_results": {"notes": ["No lower state came from starting with parallel spins.", "Its electrons could fill whole bands, but these overlap the next by at least 0.81 eV."], "on_the_method": {"known_error": "On compounds with a large volume per atom in our tests, it missed measured formation enthalpies by 0.06 eV per atom and volumes by 1.7% on average. Its competing phases and elements may have used any of our builds. Put on one zero, their energies agreed within 0.13 meV per atom in nine of ten, but about one magnetic run in fifty ended in another state."}}, "run_times": {"relaxation_and_ground_state": ["The learned potential PET-MAD, first guess at the structure, which DFT may not use (4 atoms): 11 s on 4 vCPUs (AMD EPYC).", "r²SCAN+rVV10 single point, 4 runs (4 atoms): from 5 s (256 k-points, light settings) to 8 s (256 k-points, spin-polarised, light settings) on 4 vCPUs (AMD EPYC), summing to 26 s.", "r²SCAN+rVV10 relaxation (4 atoms, 338 k-points, 4 steps): 12 s on 4 vCPUs (AMD EPYC).", "r²SCAN+rVV10 relaxation (4 atoms, 2,048 k-points, 4 steps): 13 s on 16 vCPUs (AMD EPYC).", "r²SCAN+rVV10 single point with band energies (4 atoms, 392 k-points, bands at 180 k-points): 16 s on 4 vCPUs (AMD EPYC).", "r²SCAN+rVV10 single point with density of states (4 atoms, 1,323 k-points): 10 s on 16 vCPUs (AMD EPYC).", "r²SCAN+rVV10+SOC single point with density of states (4 atoms, 1,323 k-points): 19 s on 16 vCPUs (AMD EPYC).", "Together these used 16 vCPU-minutes."]}}